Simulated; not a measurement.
{"formula": "EuOF", "space_group": "R-3m", "property": "altermagnetism and spin splitting", "method": {"name": "r²SCAN", "program": "dft", "known_error": "Its classing of a given order agreed with a second analysis for all 137 antiferromagnets in our tests, so it is as sure as the calculated order and structure."}, "notes": ["These values belong to the calculated collinear order, which may well not be the real one, and another order would have others.", "The remaining notes are on the crystal's structure and ground state.", "r²SCAN puts Eu's filled 4f levels too high, which narrows the gap of a compound of divalent Eu or closes it, and its volume can be 5% too small. It also binds trivalent Eu too weakly, by about 0.6 eV for each Eu atom beyond its usual error, in our test against measurement.", "Beside the open 4f shell of trivalent Ce, Eu or Yb, the gap in r²SCAN usually opens at the 4f levels, and was 4 to 8 times too narrow in our tests on five oxides.", "r²SCAN can choose the wrong magnetic order, or give one to a crystal that really has none."], "caution": "The crystal's structure or ground state is in some doubt; see the notes after the results.", "values": {"is_altermagnet": false, "largest_spin_moment_within_a_sphere_μB": 5.96}, "structure": {"cell": {"a": 3.892, "c": 19.261}, "sites": [["Eu", "6c", 0, 0, 0.2421], ["O", "6c", 0, 0, 0.1224], ["F", "6c", 0, 0, 0.3705]], "relaxed_in": "r²SCAN", "starting_structure": "a calculated one from the Materials Project"}, "ground_state": {"method": "r²SCAN", "program": "dft", "energy_above_hull_meV_per_atom": 0, "magnetic_order": "antiferromagnetic", "kind_of_order_is_decided_in_this_method": false}, "notes_on_the_results": {"notes": ["In the calculated order, spins are parallel out to 3.89 Å, and opposed in all of the Eu–Eu pairs at 4.17 Å and in none at 5.35 Å. The real crystal's pattern can be another.", "It isn't an altermagnet, since a translation takes one spin's atoms to the other's, which makes the two spins' bands the same at every k-point. None of the orders that were searched is one.", "The remaining notes are on the crystal's structure and ground state.", "Its Eu has a moment of about 6 μB, which marks it as trivalent, or nearly so. The real trivalent ion has no moment in its ground state, since its orbital moment, which is left out here, cancels its spin. r²SCAN also puts its one empty majority-spin 4f level at or just above the Fermi level, which closes any real gap or makes it far too narrow.", "The magnetic order is undecided, since the lowest states are too close to rank with confidence.", "The gap depends on the order: in r²SCAN and on the same k-points, another state, with a net moment of 6.0 μB per formula unit, has a gap that is 0.15 eV narrower."]}}